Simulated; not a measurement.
{"formula": "NaUF5", "space_group": "P2_1/c", "property": "Bader charges", "method": {"name": "r²SCAN+U (U = 1 eV on uranium), with Bader's analysis of the density", "program": "our DFT code", "known_error": "In our tests on over 100 crystals, our DFT code's and VASP's mean charges of an element differed by 0.01 e in the median, and by about 0.3 e at most, in perchlorates, where our DFT code's match a calculation with all the electrons."}, "notes": ["A Bader charge is not an oxidation state: in a salt it's usually smaller, and in an alloy it also counts how the atoms share the space.", "Our own script averages the atoms' charges, and gives any maximum of the density on a bond between two like atoms of a non-metal or metalloid to those atoms.", "The values leave out spin–orbit coupling.", "The remaining notes are on the crystal's structure and ground state.", "The ground state's moments on uranium are the spins alone, without the orbital moments that spin–orbit coupling brings. The real moments on uranium, and their order, may be quite different, or they may vanish.", "In our tests on UO₂, CeO₂ and CeF₃, the gap in r²SCAN+U was about 1 to 3 eV too narrow (against the measured gaps in Chen and Kaltsoyannis, J. Phys. Chem. C 126, 11426, 2022; Lukens et al., Chemical Science, 2023; and Itoh et al., Journal of Luminescence, 2009).", "With spin–orbit coupling a gap in r²SCAN+U is usually too narrow, so it needn't be nearer the real one than the gap without.", "r²SCAN+U can choose the wrong magnetic order, or give one to a crystal that really has none."], "caution": "The crystal's structure or ground state is in some doubt; see the notes after the results.", "structure": {"cell": {"a": 5.989, "b": 10.702, "c": 8.886, "beta": 108.96}, "sites": [["Na", "4e", 0.0098, 0.0007, 0.3093], ["U", "4e", 0.4134, 0.2393, 0.1383], ["F", "4e", 0.1347, 0.1168, 0.1414], ["F", "4e", 0.1531, 0.1165, 0.5347], ["F", "4e", 0.2976, 0.6391, 0.8463], ["F", "4e", 0.3416, 0.5918, 0.2709], ["F", "4e", 0.3807, 0.1934, 0.8783]], "relaxed_in": "r²SCAN+U (U = 1 eV on uranium)", "starting_structure": "a calculated one from the Alexandria database"}, "values": {"mean_charges_e": {"Na": 0.92, "U": 2.86, "F": -0.75}, "mean_basin_volumes_Å3": {"Na": 8.7, "U": 18.0, "F": 18.7}}, "ground_state": {"method": "r²SCAN+U", "program": "our DFT code", "energy_above_hull_meV_per_atom": 117, "magnetic_order": "ferromagnetic", "kind_of_order_is_decided_in_this_method": false}, "notes_on_the_results": {"notes": ["The basins leave out 11% of the cell, where the density is under 0.001 electrons per bohr³.", "The remaining notes are on the crystal's structure and ground state.", "The crystal lies 117 meV per atom above another structure of this formula, one from OQMD in space group Pnma.", "The magnetic order is undecided, since the lowest states are too close to rank with confidence."]}, "run_times": {"this_property": ["Our DFT code, r²SCAN+U single point with Bader charges (28 atoms, 90 k-points, spin-polarised): 3.6 min on 16 vCPUs (Intel Xeon)."]}}